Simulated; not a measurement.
{"formula": "Sr2Au4In3Bi", "space_group": "P-4m2", "property": "electric field gradients and quadrupole couplings", "method": {"name": "r²SCAN", "program": "dft", "known_error": "These runs use's own PAW data, which differ from the ground state's."}, "notes": ["Spin–orbit coupling is left out, which can move the gradients at and beside Au, In and Bi. In our tests it moved some heavy elements' by next to nothing, and Bi's in Bi₂Se₃ by over half."], "caution": "Some of these results are doubtful; see the notes after them.", "structure": {"cell": {"a": 4.76, "c": 11.442}, "sites": [["Sr", "2g", 0, 0.5, 0.2369], ["Au", "1a", 0, 0, 0], ["Au", "1b", 0.5, 0.5, 0], ["Au", "2g", 0, 0.5, 0.6468], ["In", "1c", 0.5, 0.5, 0.5], ["In", "2g", 0, 0.5, 0.8804], ["Bi", "1d", 0, 0, 0.5]], "relaxed_in": "r²SCAN", "starting_structure": "a calculated one from the Alexandria database"}, "values": {"sites": {"Sr": {"Vzz_1e21_V_per_m2": 1.3, "asymmetry": 0.9, "isotope": "87Sr", "quadrupole_coupling_size_MHz": 9.61, "highest_NQR_line_MHz": 1.49}, "Au1": {"Vzz_1e21_V_per_m2": null}, "Au2": {"Vzz_1e21_V_per_m2": 3.49, "asymmetry": 0.0, "isotope": "197Au", "quadrupole_coupling_size_MHz": 46.1, "highest_NQR_line_MHz": 23.1}, "Au3": {"Vzz_1e21_V_per_m2": -7.17, "asymmetry": 0.4, "isotope": "197Au", "quadrupole_coupling_size_MHz": 94.9, "highest_NQR_line_MHz": 48.7}, "In1": {"Vzz_1e21_V_per_m2": -8.17, "asymmetry": 0.0, "isotope": "115In", "quadrupole_coupling_size_MHz": 152, "highest_NQR_line_MHz": 25.4}, "In2": {"Vzz_1e21_V_per_m2": -2.96, "asymmetry": 0.34, "isotope": "115In", "quadrupole_coupling_size_MHz": 55.2, "highest_NQR_line_MHz": 9.11}, "Bi": {"Vzz_1e21_V_per_m2": -25.4, "asymmetry": 0.0, "Vzz_axis": "along c", "isotope": "209Bi", "quadrupole_coupling_size_MHz": 260, "highest_NQR_line_MHz": 43.3}}}, "ground_state": {"method": "r²SCAN", "program": "dft", "energy_above_hull_meV_per_atom": 77, "magnetic_order": "none"}, "notes_on_the_results": {"notes": ["The gradients are for atoms at rest. Vzz is the tensor's principal value of largest size. A coupling is the size of eQVzz/h, for the isotope's tabulated quadrupole moment Q (Stone, IAEA, INDC(NDS)-0833, 2021, and for Bi arXiv:2503.19488). A site's number counts its element's sites in the structure's order.", "In 10²¹ V/m², Vzz comes out as +1.47 (asymmetry 0.00) at Au1. That isn't given as a value, since it changes much with the k-points.", "By Löwdin's projections in the DFT code, Bi's p orbital along the axis of Vzz holds 1.24 electrons, and the two across it 1.05 each on average. These counts move charge from anions to cations, so they compare only between sites with like neighbours, and to about 0.03 electron. In our tests an imbalance of under 0.2 electron followed the gradient poorly.", "The gradient at Au2 and Au3 is less sure than the known error says. Those of linear gold(I) were 11 to 38% too small, and those of square-planar gold(III) up to 1.9 mm/s off, most of all where the measured one is near zero.", "At Sr, Au2, Au3, In1 and In2, a coarser mesh of k-points may change the gradient by up to a quarter, or by 0.04 × 10²¹ V/m² where it is small.", "Where the asymmetry is near 1, Vzz's sign and axis say little."]}, "run_times": {"this_property": ["r²SCAN single point with electric field gradients (10 atoms, 1,440 k-points): 88 s on 4 vCPUs (Intel Xeon).", "r²SCAN single point with electric field gradients on a coarser k-mesh as a check (10 atoms, 726 k-points): 44 s on 4 vCPUs (Intel Xeon).", "r²SCAN single point (10 atoms, 384 k-points): 50 s on 4 vCPUs (AMD EPYC).", "Together these used 12 vCPU-minutes."]}}